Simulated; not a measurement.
{"formula": "C16H12NiO12", "space_group": "P-1", "property": "band gap", "method": {"name": "HSE06, without phonons or spin–orbit coupling", "program": "dft", "known_error": "In our tests on 44 magnetic insulators of 3d metals, HSE06 missed the measured gap, mostly an edge of absorption, by 0.7 eV on average, and was usually too wide."}, "notes": ["The least direct gap is taken within one spin.", "Excitations within a partly filled d shell can absorb light far below this gap.", "Coordinates of k are in the reciprocal axes of the conventional cell.", "The remaining notes are on the crystal's structure and ground state.", "r²SCAN+rVV10 can choose the wrong magnetic order, or give one to a crystal that really has none."], "caution": "The crystal's structure or ground state is in some doubt; see the notes after the results.", "values": {"band_gap_eV": 2.86, "gap_type": "indirect", "valence_top_at": "zone-boundary point k = (0.5, 0.5, 0.5)", "conduction_bottom_at": "Γ", "least_direct_gap_eV": 3.38, "least_direct_gap_at": "Γ"}, "structure": {"cell": {"a": 4.904, "b": 6.287, "c": 12.21, "alpha": 76.31, "beta": 85.35, "gamma": 85.59}, "sites": [["Ni", "1a", 0, 0, 0], ["H", "2i", 0.091, 0.6109, 0.0666], ["H", "2i", 0.1274, 0.0904, 0.1835], ["H", "2i", 0.2717, 0.6537, 0.9552], ["H", "2i", 0.3509, 0.3461, 0.2209], ["H", "2i", 0.4046, 0.0267, 0.1206], ["H", "2i", 0.4252, 0.1065, 0.6583], ["C", "2i", 0.0513, 0.7851, 0.614], ["C", "2i", 0.0982, 0.5236, 0.4538], ["C", "2i", 0.1279, 0.3952, 0.3734], ["C", "2i", 0.2625, 0.6991, 0.4428], ["C", "2i", 0.3125, 0.3239, 0.8261], ["C", "2i", 0.3235, 0.4432, 0.2836], ["C", "2i", 0.4498, 0.7542, 0.3513], ["C", "2i", 0.4797, 0.624, 0.2722], ["O", "2i", 0.0507, 0.9081, 0.6769], ["O", "2i", 0.1906, 0.482, 0.8587], ["O", "2i", 0.2332, 0.7079, 0.0236], ["O", "2i", 0.2256, 0.1077, 0.1095], ["O", "2i", 0.2388, 0.8223, 0.5223], ["O", "2i", 0.2712, 0.1222, 0.8661]], "relaxed_in": "r²SCAN+rVV10", "starting_structure": "a measured one from the Crystallography Open Database"}, "ground_state": {"method": "r²SCAN+rVV10", "program": "dft", "energy_above_hull_meV_per_atom": 132, "band_gap_eV": 1.78, "magnetic_order": "ferromagnetic", "kind_of_order_is_decided_in_this_method": false}, "notes_on_the_results": {"notes": ["Both edges belong to the majority spin.", "The remaining notes are on the crystal's structure and ground state.", "Its volume ends 7% smaller than in the measured structure from which it began. The calculation leaves out thermal and zero-point expansion.", "The magnetic order is undecided, since the lowest states are too close to rank with confidence."]}, "run_times": {"this_property": ["HSE06 single point with band energies (41 atoms, 24 k-points, bands at 5 k-points, spin-polarised): 81 s on 16 vCPUs (AMD EPYC)."]}}